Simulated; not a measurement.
{"material": "Sc₂Sb on Si(110)", "family": "metallic compounds on silicon and germanium", "design": {"semiconductor": "Si", "face": "(110)", "contact": "Sc2Sb"}, "name": "Sc₂Sb on Si(110)", "semiconductor": "Si", "semiconductor_face": "(110)", "contact": "Sc2Sb", "contact_structure": "relaxed from COD 8100587", "contact_space_group": "P4/nmm", "spin": "none, so any magnetic order is left out", "terminating_element": null, "segregated_element": null, "method": "Periodic cells of alternating semiconductor and contact, each with two interfaces and its own orientation of the contact, which takes the strain. The learned potential PET-MAD chose each cell's endings and arrangement. Our DFT code then relaxed all but the semiconductor's middle in r²SCAN (PAW, 480 eV). A barrier joins r²SCAN's Fermi level to the bulk's HSE06 band edges through the electrostatic potential in that middle, with spin–orbit coupling in the valence edge. It and the interface energy are means of the cell's two interfaces. The interface energy is against the bulk semiconductor and the strained contact, whose strain energy is the learned potential's, at the chemical potentials given, which are in the middle of any range that is left free, and against the pure element for any added atoms. That with no reservoir has each cell at the potentials that favour it least, of those that the two crystals allow. A relaxation has settled once its forces are under 0.12 eV/Å and the next step promises under 0.03 eV, or once they are under 0.35 eV/Å and two steps have gained under 0.03 eV.", "check_against_measurements": {"summary": "This method failed its comparison with measurements on such contacts. Against published barriers of 12 compound contacts on Si and Ge, half of them sputtered nitrides and most with one reading, it was 0.30 eV off (root mean square). The difference between two contacts was 0.36 eV off, which is worse than the 0.26 eV of predicting none, and had the right sign in only 7 of 18 pairs that differ by 0.2 eV or more. Three of the nitrides, including the worst miss, had an amorphous layer at the interface, which the calculation lacks, but it fails without them too. SiGe and interface energies are unchecked. So these values are this method's, and aren't known to be a real contact's.", "properties": {}}, "notes": ["every interface is clean and at 0 K; the search lets the outer 3 to 4 Å of each crystal mix, which for a reactive metal can take up most or all of the contact, as that may be only 11 Å thick", "the search is short and can miss the lowest arrangement, and the barriers have no image lowering or band bending", "the k-mesh is shifted to leave out the zone's centre, so states at a band's very edge aren't sampled; a negative barrier means that the Fermi level lies in the band, and its size is rough", "VASP supplied the band edges' small steps from the k-mesh to the true extrema, and the spin–orbit shift"], "caution": "Some of these results are doubtful; see the notes after them.", "electron_barrier_eV": 0.35, "hole_barrier_eV": 0.77, "hse06_band_gap_eV": 1.12, "interface_energy_J_per_m2": 0.24, "interface_energy_with_no_reservoir_J_per_m2": 0.79, "values_are": "means over the cells", "cells_without_a_result": 0, "barrier_standard_error_eV": 0.1, "barrier_standard_error_is": "from the 0.14 eV by which such a contact's cells usually scatter", "chemical_potentials_against_the_elements_eV": {"Si": 0.0, "Sc": -0.69, "Sb": -1.37}, "cells": [{"contact_face": "(001)", "contact_strains_percent": [2.0, -3.9], "area_angstrom2": 104.6, "formula": "Sb24Sc60Si130", "electron_barrier_eV": 0.3, "hole_barrier_eV": 0.82, "interface_energy_J_per_m2": 0.14, "k_mesh": [4, 2, 1], "largest_force_eV_per_angstrom": 0.107, "relaxation_settled": true, "thickest_mixed_layer_angstrom": 3.6, "contact_atoms": 84, "contact_atoms_over_3.6_angstrom_from_the_semiconductors": 56, "structure_from_the_learned_potential": {"lattice_angstrom": [[-7.693, 5.44, 0.0], [-3.846, -10.879, 0.0], [-2.302, 3.63, 43.238]], "species": ["Sc", "Sc", "Sc", "Sc", "Sc", "Sc", "Sb", "Sb", "Sb", "Sb", "Sb", "Sb", "Sc", "Sc", "Sc", "Sc", "Sc", "Sc", "Si", "Sc", "Sc", "Si", "Sc", "Si", "Si", "Si", "Si", "Si", "Si", "Sc", "Si", "Si", "Sc", "Sc", "Sc", "Si", "Si", "Si", "Si", "Si", "Si", "Si", "Si", "Si", "Si", "Si", "Si", "Si", "Si", "Si", "Si", "Si", "Si", "Si", "Si", "Si", "Si", "Si", "Si", "Si", "Si", "Si", "Si", "Si", "Si", "Si", "Si", "Si", "Si", "Si", "Si", "Si", "Si", "Si", "Si", "Si", "Si", "Si", "Si", "Si", "Si", "Si", "Si", "Si", "Si", "Si", "Si", "Si", "Si", "Si", "Si", "Si", "Si", "Si", "Si", "Si", "Si", "Si", "Si", "Si", "Si", "Si", "Si", "Si", "Si", "Si", "Si", "Si", "Si", "Si", "Si", "Si", "Si", "Si", "Si", "Si", "Si", "Si", "Si", "Si", "Si", "Si", "Si", "Si", "Si", "Si", "Si", "Si", "Si", "Si", "Si", "Si", "Si", "Si", "Si", "Si", "Si", "Si", "Si", "Si", "Si", "Si", "Si", "Si", "Si", "Sc", "Sc", "Si", "Si", "Si", "Si", "Si", "Si", "Si", "Si", "Si", "Si", "Sc", "Sc", "Sc", "Sc", "Sc", "Sc", "Sc", "Sc", "Sc", "Sb", "Sb", "Sb", "Sb", "Sb", "Sb", "Sc", "Sc", "Sc", "Sc", "Sc", "Sc", "Sc", "Sc", "Sc", "Sc", "Sc", "Sc", "Sb", "Sb", "Sb", "Sb", "Sb", "Sb", "Sc", "Sc", "Sc", "Sc", "Sc", "Sc", "Sc", "Sc", "Sc", "Sc", "Sc", "Sc", "Sb", "Sb", "Sb", "Sb", "Sb", "Sb", "Sc", "Sc", "Sc", "Sc", "Sc", "Sc"], "cartesian_positions_angstrom": [[-4.617, -0.997, -16.843], [-8.49, -2.842, -16.738], [-4.506, -10.069, -16.72], [-6.506, -6.477, -16.689], [-6.578, 2.518, -16.605], [-2.566, -4.646, -16.506], [-7.434, -0.235, -16.287], [-3.617, -7.364, -16.23], [-1.755, -1.802, -16.169], [-5.603, -3.771, -16.162], [-3.694, 1.698, -16.162], [-9.287, -5.527, -15.909], [-3.931, -2.45, -14.179], [-7.326, 4.185, -14.054], [-5.477, 0.32, -13.947], [-4.717, -5.977, -13.891], [-2.36, 0.414, -13.87], [-3.242, -8.997, -13.735], [-7.749, 1.614, -13.78], [-7.864, -7.488, -13.718], [-7.396, -4.04, -13.636], [-2.392, -4.442, -13.618], [-8.392, -0.695, -12.422], [-5.973, -1.962, -12.48], [-6.088, 2.391, -12.123], [-0.532, 0.111, -12.008], [-5.649, -8.372, -11.966], [-3.839, -1.051, -11.895], [-6.708, -5.897, -11.821], [-1.386, -2.482, -11.766], [-9.404, -3.062, -11.64], [-3.627, -7.0, -11.624], [-4.252, -4.023, -11.574], [-9.469, -5.845, -11.494], [-7.201, -2.6, -10.192], [-5.845, 1.494, -9.857], [-7.73, 0.066, -9.732], [-3.898, 0.1, -9.815], [-5.827, -9.362, -9.758], [-2.023, -4.111, -9.668], [-3.915, -10.75, -9.632], [-3.701, -5.756, -9.522], [-7.536, -5.481, -9.524], [-9.553, -4.074, -9.471], [-5.542, -4.313, -9.269], [-3.839, -1.253, -7.797], [-7.655, -1.282, -7.709], [-5.802, 2.731, -7.806], [-7.738, 4.078, -7.774], [-5.796, -8.194, -7.701], [-1.982, -2.708, -7.76], [-9.531, -2.721, -7.575], [-7.704, -6.847, -7.648], [-5.696, -2.67, -7.598], [-3.825, -6.927, -7.564], [-5.765, -4.082, -5.733], [-5.768, 1.397, -5.825], [-1.932, -4.04, -5.8], [-5.772, -9.538, -5.77], [-9.59, -4.136, -5.721], [-3.854, 0.01, -5.797], [-7.671, -5.459, -5.756], [-0.007, -0.024, -5.803], [-3.834, -5.428, -5.752], [-7.688, 0.045, -5.761], [-3.846, -1.36, -3.846], [-7.693, -6.8, -3.846], [-7.693, 4.08, -3.846], [-3.846, -6.8, -3.846], [-7.693, -1.36, -3.846], [-5.77, -8.159, -3.846], [-5.77, -2.72, -3.846], [-9.616, -2.72, -3.846], [-1.923, -2.72, -3.846], [-5.77, 2.72, -3.846], [-5.77, -9.519, -1.923], [-5.77, -4.08, -1.923], [-9.616, -4.08, -1.923], [-1.923, -4.08, -1.923], [-5.77, 1.36, -1.923], [-3.846, -5.44, -1.923], [-3.846, 0.0, -1.923], [-7.693, 0.0, -1.923], [0.0, 0.0, -1.923], [-7.693, -5.44, -1.923], [-3.846, -6.8, 0.0], [-3.846, -1.36, 0.0], [-7.693, -1.36, 0.0], [-7.693, 4.08, 0.0], [-7.693, -6.8, 0.0], [-1.923, -2.72, 0.0], [-5.77, -8.159, 0.0], [-5.77, 2.72, 0.0], [-9.616, -2.72, 0.0], [-5.77, -2.72, 0.0], [-1.923, -4.08, 1.923], [-5.77, -9.519, 1.923], [-5.77, 1.36, 1.923], [-9.616, -4.08, 1.923], [-5.77, -4.08, 1.923], [0.0, 0.0, 1.923], [-3.846, -5.44, 1.923], [-7.693, -5.44, 1.923], [-7.693, 0.0, 1.923], [-3.846, 0.0, 1.923], [-7.693, 4.08, 3.846], [-3.846, -6.8, 3.846], [-7.693, -6.8, 3.846], [-7.693, -1.36, 3.846], [-3.846, -1.36, 3.846], [-9.616, -2.72, 3.846], [-1.923, -2.72, 3.846], [-5.77, -2.72, 3.846], [-5.77, 2.72, 3.846], [-5.77, -8.159, 3.846], [-9.634, -4.132, 5.712], [-1.919, -4.072, 5.819], [-5.751, -4.094, 5.749], [-5.771, 1.38, 5.796], [-5.789, -9.512, 5.777], [-7.677, 0.015, 5.766], [-0.046, -0.008, 5.771], [-3.84, -0.006, 5.796], [-7.694, -5.442, 5.757], [-3.841, -5.442, 5.761], [-9.599, -2.688, 7.527], [-7.63, -1.43, 7.607], [-3.854, -6.838, 7.645], [-7.737, -6.796, 7.675], [-5.827, -8.131, 7.679], [-5.698, -2.747, 7.661], [-5.836, 2.757, 7.728], [-7.758, 4.12, 7.746], [-3.833, -1.332, 7.774], [-1.922, -2.781, 7.855], [-9.529, -3.954, 9.445], [-3.912, -10.58, 9.495], [-7.616, -5.39, 9.539], [-5.647, -4.121, 9.549], [-3.811, -5.59, 9.616], [-7.607, -0.278, 9.614], [-5.969, 1.406, 9.653], [-4.011, 0.103, 9.693], [-5.926, -9.335, 9.718], [-1.815, -4.348, 9.8], [-1.876, -1.62, 10.599], [-9.798, -5.674, 11.527], [-9.477, -2.837, 11.515], [-3.718, -6.905, 11.565], [-6.613, 2.514, 11.65], [-7.382, -1.556, 11.656], [-5.606, -3.201, 11.69], [-7.186, -6.101, 11.747], [-4.461, -1.048, 11.727], [-0.794, 0.396, 11.868], [-5.844, -8.224, 11.884], [-8.874, 1.632, 12.117], [-7.72, -3.949, 13.39], [-6.316, 0.422, 13.418], [-9.457, -0.729, 13.479], [-3.481, -2.816, 13.476], [-5.078, -5.657, 13.492], [-2.953, 0.36, 13.51], [-8.454, -7.641, 13.514], [-3.468, -8.951, 13.574], [-8.03, 3.913, 13.594], [-4.889, -1.011, 15.664], [-6.91, -6.36, 15.715], [-3.076, -4.674, 15.727], [-8.942, -2.772, 15.732], [-6.777, 2.507, 15.766], [-1.096, 0.737, 15.804], [-9.766, -5.569, 16.197], [-5.911, -3.666, 16.294], [-3.953, 1.713, 16.334], [-2.086, -1.954, 16.337], [-4.088, -7.346, 16.34], [-7.832, -0.149, 16.363], [-6.89, -6.449, 18.677], [-4.972, -10.086, 18.72], [-6.872, 2.586, 18.694], [-4.959, -1.02, 18.664], [-3.05, -4.643, 18.688], [-8.821, -2.825, 18.688], [-4.009, -7.364, 19.248], [-9.777, -5.552, 19.187], [-3.997, 1.699, 19.248], [-2.083, -1.926, 19.243], [-7.849, -0.122, 19.255], [-5.935, -3.729, 19.223], [-5.923, -8.273, 21.41], [-7.852, 4.43, 21.381], [-5.916, 0.781, 21.392], [-4.016, -2.823, 21.396], [-9.779, -1.028, 21.4], [-7.859, -4.641, 21.381], [-4.973, -5.547, 21.435], [-10.738, -3.743, 21.449], [-8.808, -7.358, 21.421], [-3.04, -0.111, 21.46], [-8.819, 1.695, 21.43], [-6.89, -1.928, 21.46], [-6.887, -6.456, 23.59], [-4.962, -10.077, 23.635], [-6.884, 2.608, 23.537], [-4.973, -1.01, 23.654], [-3.053, -4.657, 23.586], [-8.82, -2.833, 23.613], [-4.003, -7.366, 24.214], [-9.785, -5.543, 24.132], [-3.994, 1.712, 24.142], [-2.082, -1.926, 24.086], [-7.864, -0.114, 24.13], [-5.922, -3.746, 24.115]]}, "structure_relaxed_in_r2scan": {"lattice_angstrom": [[-7.693, 5.44, 0.0], [-3.846, -10.879, 0.0], [-2.298, 3.608, 43.23]], "species": ["Sc", "Sc", "Sc", "Sc", "Sc", "Sc", "Sb", "Sb", "Sb", "Sb", "Sb", "Sb", "Sc", "Sc", "Sc", "Sc", "Sc", "Sc", "Si", "Sc", "Sc", "Si", "Sc", "Si", "Si", "Si", "Si", "Si", "Si", "Sc", "Si", "Si", "Sc", "Sc", "Sc", "Si", "Si", "Si", "Si", "Si", "Si", "Si", "Si", "Si", "Si", "Si", "Si", "Si", "Si", "Si", "Si", "Si", "Si", "Si", "Si", "Si", "Si", "Si", "Si", "Si", "Si", "Si", "Si", "Si", "Si", "Si", "Si", "Si", "Si", "Si", "Si", "Si", "Si", "Si", "Si", "Si", "Si", "Si", "Si", "Si", "Si", "Si", "Si", "Si", "Si", "Si", "Si", "Si", "Si", "Si", "Si", "Si", "Si", "Si", "Si", "Si", "Si", "Si", "Si", "Si", "Si", "Si", "Si", "Si", "Si", "Si", "Si", "Si", "Si", "Si", "Si", "Si", "Si", "Si", "Si", "Si", "Si", "Si", "Si", "Si", "Si", "Si", "Si", "Si", "Si", "Si", "Si", "Si", "Si", "Si", "Si", "Si", "Si", "Si", "Si", "Si", "Si", "Si", "Si", "Si", "Si", "Si", "Si", "Si", "Si", "Sc", "Sc", "Si", "Si", "Si", "Si", "Si", "Si", "Si", "Si", "Si", "Si", "Sc", "Sc", "Sc", "Sc", "Sc", "Sc", "Sc", "Sc", "Sc", "Sb", "Sb", "Sb", "Sb", "Sb", "Sb", "Sc", "Sc", "Sc", "Sc", "Sc", "Sc", "Sc", "Sc", "Sc", "Sc", "Sc", "Sc", "Sb", "Sb", "Sb", "Sb", "Sb", "Sb", "Sc", "Sc", "Sc", "Sc", "Sc", "Sc", "Sc", "Sc", "Sc", "Sc", "Sc", "Sc", "Sb", "Sb", "Sb", "Sb", "Sb", "Sb", "Sc", "Sc", "Sc", "Sc", "Sc", "Sc"], "cartesian_positions_angstrom": [[-4.624, -0.965, -16.818], [-8.508, -2.808, -16.675], [-4.495, -10.066, -16.698], [-6.496, -6.451, -16.672], [-6.55, 2.52, -16.619], [-2.568, -4.667, -16.477], [-7.418, -0.222, -16.226], [-3.642, -7.361, -16.21], [-1.735, -1.818, -16.171], [-5.597, -3.745, -16.165], [-3.675, 1.717, -16.145], [-9.291, -5.511, -15.892], [-3.933, -2.44, -14.184], [-7.311, 4.179, -14.042], [-5.467, 0.323, -13.928], [-4.766, -5.983, -13.877], [-2.375, 0.407, -13.878], [-3.2, -9.02, -13.763], [-7.742, 1.602, -13.783], [-7.855, -7.464, -13.748], [-7.429, -4.032, -13.649], [-2.427, -4.428, -13.587], [-8.433, -0.792, -12.565], [-5.968, -1.956, -12.455], [-6.04, 2.395, -12.142], [-0.538, 0.14, -12.018], [-5.676, -8.368, -11.984], [-3.833, -1.046, -11.89], [-6.734, -5.876, -11.824], [-1.37, -2.481, -11.788], [-9.431, -3.068, -11.632], [-3.644, -7.01, -11.634], [-4.251, -4.006, -11.57], [-9.486, -5.856, -11.48], [-7.256, -2.615, -10.203], [-5.852, 1.468, -9.874], [-7.746, 0.051, -9.794], [-3.889, 0.095, -9.804], [-5.832, -9.346, -9.76], [-2.003, -4.096, -9.653], [-3.929, -10.761, -9.638], [-3.665, -5.765, -9.533], [-7.536, -5.504, -9.526], [-9.554, -4.105, -9.45], [-5.542, -4.334, -9.28], [-3.837, -1.256, -7.796], [-7.656, -1.268, -7.732], [-5.81, 2.712, -7.826], [-7.737, 4.076, -7.773], [-5.803, -8.192, -7.699], [-1.983, -2.713, -7.741], [-9.531, -2.722, -7.583], [-7.718, -6.852, -7.643], [-5.694, -2.684, -7.613], [-3.829, -6.924, -7.567], [-5.768, -4.08, -5.739], [-5.768, 1.398, -5.826], [-1.927, -4.049, -5.791], [-5.774, -9.538, -5.771], [-9.598, -4.129, -5.723], [-3.857, 0.008, -5.796], [-7.681, -5.457, -5.758], [-0.01, -0.026, -5.804], [-3.835, -5.429, -5.753], [-7.679, 0.034, -5.767], [-3.846, -1.36, -3.846], [-7.693, -6.8, -3.846], [-7.693, 4.08, -3.846], [-3.846, -6.8, -3.846], [-7.693, -1.36, -3.846], [-5.77, -8.159, -3.846], [-5.77, -2.72, -3.846], [-9.616, -2.72, -3.846], [-1.923, -2.72, -3.846], [-5.77, 2.72, -3.846], [-5.77, -9.519, -1.923], [-5.77, -4.08, -1.923], [-9.616, -4.08, -1.923], [-1.923, -4.08, -1.923], [-5.77, 1.36, -1.923], [-3.846, -5.44, -1.923], [-3.846, 0.0, -1.923], [-7.693, 0.0, -1.923], [0.0, 0.0, -1.923], [-7.693, -5.44, -1.923], [-3.846, -6.8, 0.0], [-3.846, -1.36, 0.0], [-7.693, -1.36, 0.0], [-7.693, 4.08, 0.0], [-7.693, -6.8, 0.0], [-1.923, -2.72, 0.0], [-5.77, -8.159, 0.0], [-5.77, 2.72, 0.0], [-9.616, -2.72, 0.0], [-5.77, -2.72, 0.0], [-1.923, -4.08, 1.923], [-5.77, -9.519, 1.923], [-5.77, 1.36, 1.923], [-9.616, -4.08, 1.923], [-5.77, -4.08, 1.923], [0.0, 0.0, 1.923], [-3.846, -5.44, 1.923], [-7.693, -5.44, 1.923], [-7.693, 0.0, 1.923], [-3.846, 0.0, 1.923], [-7.693, 4.08, 3.846], [-3.846, -6.8, 3.846], [-7.693, -6.8, 3.846], [-7.693, -1.36, 3.846], [-3.846, -1.36, 3.846], [-9.616, -2.72, 3.846], [-1.923, -2.72, 3.846], [-5.77, -2.72, 3.846], [-5.77, 2.72, 3.846], [-5.77, -8.159, 3.846], [-9.637, -4.127, 5.717], [-1.917, -4.074, 5.811], [-5.752, -4.092, 5.75], [-5.763, 1.38, 5.795], [-5.787, -9.509, 5.772], [-7.671, 0.017, 5.759], [-0.046, -0.012, 5.771], [-3.833, -0.006, 5.793], [-7.698, -5.436, 5.758], [-3.841, -5.442, 5.757], [-9.598, -2.676, 7.529], [-7.624, -1.422, 7.602], [-3.859, -6.829, 7.643], [-7.738, -6.789, 7.676], [-5.831, -8.135, 7.678], [-5.691, -2.745, 7.661], [-5.828, 2.748, 7.732], [-7.736, 4.12, 7.742], [-3.826, -1.33, 7.768], [-1.912, -2.791, 7.836], [-9.55, -3.941, 9.44], [-3.906, -10.571, 9.487], [-7.63, -5.384, 9.545], [-5.664, -4.114, 9.556], [-3.823, -5.582, 9.607], [-7.609, -0.265, 9.608], [-5.95, 1.407, 9.668], [-3.992, 0.107, 9.683], [-5.912, -9.326, 9.723], [-1.824, -4.348, 9.788], [-1.771, -1.602, 10.583], [-9.781, -5.656, 11.532], [-9.514, -2.84, 11.538], [-3.758, -6.856, 11.583], [-6.614, 2.529, 11.659], [-7.447, -1.54, 11.644], [-5.64, -3.163, 11.692], [-7.187, -6.06, 11.749], [-4.392, -1.077, 11.7], [-0.77, 0.401, 11.904], [-5.831, -8.231, 11.874], [-8.885, 1.6, 12.113], [-7.71, -3.897, 13.405], [-6.313, 0.4, 13.417], [-9.499, -0.73, 13.499], [-3.464, -2.845, 13.482], [-5.098, -5.67, 13.554], [-2.91, 0.336, 13.522], [-8.397, -7.666, 13.517], [-3.52, -8.908, 13.602], [-8.046, 3.893, 13.617], [-4.89, -1.01, 15.675], [-6.927, -6.375, 15.772], [-3.101, -4.68, 15.741], [-8.958, -2.773, 15.757], [-6.75, 2.516, 15.773], [-1.09, 0.722, 15.831], [-9.764, -5.569, 16.23], [-5.948, -3.655, 16.295], [-3.938, 1.703, 16.341], [-2.079, -1.962, 16.333], [-4.121, -7.364, 16.354], [-7.834, -0.135, 16.341], [-6.899, -6.455, 18.697], [-4.968, -10.081, 18.736], [-6.873, 2.591, 18.685], [-4.963, -1.02, 18.655], [-3.051, -4.635, 18.692], [-8.819, -2.833, 18.687], [-4.002, -7.355, 19.251], [-9.779, -5.553, 19.198], [-4.003, 1.692, 19.249], [-2.085, -1.924, 19.244], [-7.854, -0.117, 19.242], [-5.928, -3.735, 19.221], [-5.923, -8.269, 21.423], [-7.849, 4.437, 21.397], [-5.919, 0.774, 21.405], [-4.022, -2.825, 21.422], [-9.777, -1.023, 21.418], [-7.854, -4.643, 21.395], [-4.964, -5.548, 21.435], [-10.735, -3.739, 21.445], [-8.813, -7.362, 21.423], [-3.037, -0.115, 21.46], [-8.821, 1.704, 21.437], [-6.896, -1.927, 21.454], [-6.891, -6.46, 23.607], [-4.958, -10.075, 23.645], [-6.881, 2.606, 23.556], [-4.979, -1.012, 23.682], [-3.055, -4.65, 23.619], [-8.818, -2.834, 23.626], [-4.006, -7.363, 24.234], [-9.785, -5.542, 24.154], [-3.977, 1.701, 24.153], [-2.094, -1.911, 24.12], [-7.875, -0.119, 24.138], [-5.926, -3.75, 24.148]]}}, {"contact_face": "(100)", "contact_strains_percent": [6.2, -0.3], "area_angstrom2": 104.6, "formula": "Sb18Sc45Si139", "electron_barrier_eV": 0.4, "hole_barrier_eV": 0.72, "interface_energy_J_per_m2": 0.34, "rough_electron_barriers_at_the_semiconductors_upper_and_lower_faces_from_the_field_in_its_middle_eV": [0.54, 0.25], "k_mesh": [4, 2, 1], "largest_force_eV_per_angstrom": 0.074, "relaxation_settled": true, "thickest_mixed_layer_angstrom": 3.1, "contact_atoms": 63, "contact_atoms_over_3.6_angstrom_from_the_semiconductors": 32, "structure_from_the_learned_potential": {"lattice_angstrom": [[-7.693, 5.44, 0.0], [-3.846, -10.879, 0.0], [2.728, -4.256, 41.048]], "species": ["Sc", "Sb", "Sb", "Sc", "Sc", "Sb", "Sc", "Sc", "Sc", "Si", "Si", "Si", "Sc", "Sc", "Si", "Si", "Sc", "Si", "Sc", "Sc", "Si", "Si", "Si", "Si", "Sc", "Sc", "Si", "Si", "Si", "Si", "Si", "Si", "Si", "Si", "Si", "Si", "Si", "Si", "Si", "Si", "Si", "Si", "Si", "Si", "Si", "Si", "Si", "Si", "Si", "Si", "Si", "Si", "Si", "Si", "Si", "Si", "Si", "Si", "Si", "Si", "Si", "Si", "Si", "Si", "Si", "Si", "Si", "Si", "Si", "Si", "Si", "Si", "Si", "Si", "Si", "Si", "Si", "Si", "Si", "Si", "Si", "Si", "Si", "Si", "Si", "Si", "Si", "Si", "Si", "Si", "Si", "Si", "Si", "Si", "Si", "Si", "Si", "Si", "Si", "Si", "Si", "Si", "Si", "Si", "Si", "Si", "Si", "Si", "Si", "Si", "Si", "Si", "Si", "Si", "Si", "Si", "Si", "Si", "Si", "Si", "Si", "Si", "Si", "Si", "Si", "Si", "Si", "Si", "Si", "Si", "Si", "Si", "Si", "Si", "Si", "Si", "Si", "Si", "Si", "Si", "Si", "Si", "Si", "Si", "Si", "Si", "Sc", "Si", "Si", "Si", "Si", "Si", "Si", "Sc", "Si", "Sc", "Sc", "Si", "Si", "Sc", "Sc", "Sc", "Sc", "Sb", "Sb", "Sb", "Sc", "Sc", "Sb", "Sc", "Sb", "Sc", "Sc", "Sb", "Sc", "Sb", "Sb", "Sb", "Sc", "Sc", "Sc", "Sc", "Sc", "Sc", "Sb", "Sb", "Sb", "Sc", "Sc", "Sc", "Sc", "Sc", "Sc", "Sb", "Sb", "Sb", "Sc", "Sc", "Sc", "Sc", "Sc", "Sc"], "cartesian_positions_angstrom": [[-2.226, -1.099, -16.959], [-3.54, 1.566, -16.946], [-3.502, -7.498, -16.916], [-9.683, -4.626, -16.925], [-6.078, -2.815, -16.845], [-7.444, -0.167, -16.749], [-6.36, 2.734, -16.244], [-6.607, -6.406, -16.187], [-2.761, -4.603, -16.118], [-7.687, 4.991, -15.535], [-3.969, -2.455, -15.029], [-7.807, -4.148, -15.002], [-5.037, -9.062, -14.884], [-4.964, -0.015, -14.804], [-5.419, -4.356, -14.654], [-3.962, 2.614, -14.44], [-9.189, -1.754, -14.4], [-4.277, -6.413, -14.252], [-1.598, -1.627, -13.846], [-9.571, -6.06, -13.728], [-8.984, 1.058, -13.698], [-6.714, 1.941, -13.612], [-7.136, -0.39, -13.323], [-2.901, 0.853, -13.049], [-3.797, -4.068, -12.543], [-7.278, -4.199, -12.37], [-3.932, -6.946, -11.838], [-9.629, -2.857, -11.696], [-7.773, -6.814, -11.676], [-5.934, -8.295, -11.599], [-3.668, -1.122, -11.606], [-7.66, 4.293, -11.559], [-5.904, 2.76, -11.512], [-1.76, -2.659, -11.389], [-5.606, -2.471, -11.359], [-7.694, -1.417, -11.354], [-3.856, -5.543, -9.765], [-7.693, -5.457, -9.683], [-5.708, -4.09, -9.631], [-9.606, -4.059, -9.651], [-5.764, 1.349, -9.632], [-1.95, -4.131, -9.584], [-3.866, -10.811, -9.581], [-3.802, 0.038, -9.563], [-5.771, -9.459, -9.562], [-7.694, 0.005, -9.519], [-3.818, -6.797, -7.74], [-7.686, -6.768, -7.708], [-5.761, -2.75, -7.673], [-5.764, 2.737, -7.719], [-9.596, -2.723, -7.705], [-7.698, 4.085, -7.704], [-1.937, -2.722, -7.684], [-3.856, -1.372, -7.686], [-5.761, -8.111, -7.666], [-7.677, -1.38, -7.64], [-5.762, -4.098, -5.754], [-5.758, 1.376, -5.782], [-1.916, -4.084, -5.764], [-5.768, -9.513, -5.768], [-9.625, -4.082, -5.774], [-3.846, 0.004, -5.77], [-7.699, -5.43, -5.769], [-0.007, -0.004, -5.771], [-3.833, -5.444, -5.79], [-7.677, 0.011, -5.75], [-3.846, -1.36, -3.846], [-7.693, -6.8, -3.846], [-7.693, 4.08, -3.846], [-3.846, -6.8, -3.846], [-7.693, -1.36, -3.846], [-5.77, -8.159, -3.846], [-5.77, -2.72, -3.846], [-9.616, -2.72, -3.846], [-1.923, -2.72, -3.846], [-5.77, 2.72, -3.846], [-5.77, -9.519, -1.923], [-5.77, -4.08, -1.923], [-9.616, -4.08, -1.923], [-1.923, -4.08, -1.923], [-5.77, 1.36, -1.923], [-3.846, -5.44, -1.923], [-3.846, 0.0, -1.923], [-7.693, 0.0, -1.923], [0.0, 0.0, -1.923], [-7.693, -5.44, -1.923], [-3.846, -6.8, 0.0], [-3.846, -1.36, 0.0], [-7.693, -1.36, 0.0], [-7.693, 4.08, 0.0], [-7.693, -6.8, 0.0], [-1.923, -2.72, 0.0], [-5.77, -8.159, 0.0], [-5.77, 2.72, 0.0], [-9.616, -2.72, 0.0], [-5.77, -2.72, 0.0], [-1.923, -4.08, 1.923], [-5.77, -9.519, 1.923], [-5.77, 1.36, 1.923], [-9.616, -4.08, 1.923], [-5.77, -4.08, 1.923], [0.0, 0.0, 1.923], [-3.846, -5.44, 1.923], [-7.693, -5.44, 1.923], [-7.693, 0.0, 1.923], [-3.846, 0.0, 1.923], [-7.693, 4.08, 3.846], [-3.846, -6.8, 3.846], [-7.693, -6.8, 3.846], [-7.693, -1.36, 3.846], [-3.846, -1.36, 3.846], [-9.616, -2.72, 3.846], [-1.923, -2.72, 3.846], [-5.77, -2.72, 3.846], [-5.77, 2.72, 3.846], [-5.77, -8.159, 3.846], [-9.61, -4.065, 5.77], [-1.93, -4.099, 5.765], [-5.777, -4.059, 5.801], [-5.785, 1.316, 5.723], [-5.762, -9.51, 5.785], [-7.707, -0.031, 5.795], [0.002, 0.017, 5.751], [-3.84, -0.004, 5.761], [-7.69, -5.436, 5.769], [-3.865, -5.438, 5.792], [-5.781, 2.721, 7.58], [-3.86, -1.397, 7.658], [-7.711, 4.045, 7.627], [-7.683, -6.861, 7.645], [-9.646, -2.688, 7.688], [-1.939, -2.742, 7.684], [-5.735, -8.168, 7.733], [-3.854, -6.753, 7.76], [-7.699, -1.339, 7.786], [-5.796, -2.743, 7.785], [-5.747, 1.367, 9.474], [-3.788, 0.051, 9.5], [-0.034, -0.042, 9.525], [-9.654, -4.102, 9.548], [-7.771, -5.497, 9.52], [-1.948, -4.06, 9.642], [-5.823, -4.184, 9.694], [-5.699, -9.426, 9.739], [-7.679, 0.03, 9.75], [-3.833, -5.496, 9.792], [-8.915, -2.006, 11.205], [-5.862, 2.722, 11.343], [-7.76, 4.08, 11.512], [-3.582, -0.976, 11.56], [-2.009, -2.729, 11.587], [-7.941, -6.497, 11.645], [-6.5, -3.281, 11.779], [-3.421, -9.508, 11.955], [-3.667, -6.566, 11.941], [-3.282, 1.81, 12.08], [-6.24, -0.492, 12.267], [-8.362, -4.412, 12.86], [-4.6, -2.603, 13.022], [-5.882, -5.774, 13.347], [-1.831, -0.747, 13.636], [-2.628, -4.33, 13.751], [-6.124, 3.459, 13.84], [-8.615, -1.133, 14.007], [-5.033, -8.636, 14.146], [-4.873, 0.834, 14.37], [-7.604, -3.452, 15.425], [-4.106, -1.681, 15.691], [-8.58, 2.85, 15.793], [-11.293, -5.107, 15.884], [-4.728, -4.645, 15.949], [-3.12, -7.215, 15.998], [-7.102, 0.165, 16.068], [-8.473, -6.294, 16.063], [-3.166, 1.972, 16.216], [-4.859, 0.35, 18.074], [-8.672, -1.373, 18.062], [-4.751, -8.677, 18.077], [-6.362, 3.16, 18.026], [-2.527, -4.095, 17.97], [-6.34, -5.951, 18.092], [-5.831, -2.559, 17.978], [-9.438, -4.246, 18.013], [-1.929, -0.716, 17.946], [-8.551, 2.729, 20.08], [-4.678, -4.511, 20.101], [-8.518, -6.324, 20.128], [-3.798, -1.644, 20.082], [-7.595, -3.437, 20.165], [-3.741, -10.719, 20.038], [-7.001, -0.011, 20.184], [-3.143, -7.237, 20.144], [-3.154, 1.776, 20.123], [-4.77, 0.326, 22.227], [-8.704, -1.507, 22.219], [-4.759, -8.726, 22.167], [-6.303, 3.092, 22.135], [-2.538, -4.154, 22.181], [-6.277, -5.917, 22.184], [-5.72, -2.52, 22.307], [-9.599, -4.366, 22.263], [-1.857, -0.687, 22.191]]}, "structure_relaxed_in_r2scan": {"lattice_angstrom": [[-7.693, 5.44, 0.0], [-3.846, -10.879, 0.0], [2.705, -4.213, 41.049]], "species": ["Sc", "Sb", "Sb", "Sc", "Sc", "Sb", "Sc", "Sc", "Sc", "Si", "Si", "Si", "Sc", "Sc", "Si", "Si", "Sc", "Si", "Sc", "Sc", "Si", "Si", "Si", "Si", "Sc", "Sc", "Si", "Si", "Si", "Si", "Si", "Si", "Si", "Si", "Si", "Si", "Si", "Si", "Si", "Si", "Si", "Si", "Si", "Si", "Si", "Si", "Si", "Si", "Si", "Si", "Si", "Si", "Si", "Si", "Si", "Si", "Si", "Si", "Si", "Si", "Si", "Si", "Si", "Si", "Si", "Si", "Si", "Si", "Si", "Si", "Si", "Si", "Si", "Si", "Si", "Si", "Si", "Si", "Si", "Si", "Si", "Si", "Si", "Si", "Si", "Si", "Si", "Si", "Si", "Si", "Si", "Si", "Si", "Si", "Si", "Si", "Si", "Si", "Si", "Si", "Si", "Si", "Si", "Si", "Si", "Si", "Si", "Si", "Si", "Si", "Si", "Si", "Si", "Si", "Si", "Si", "Si", "Si", "Si", "Si", "Si", "Si", "Si", "Si", "Si", "Si", "Si", "Si", "Si", "Si", "Si", "Si", "Si", "Si", "Si", "Si", "Si", "Si", "Si", "Si", "Si", "Si", "Si", "Si", "Si", "Si", "Sc", "Si", "Si", "Si", "Si", "Si", "Si", "Sc", "Si", "Sc", "Sc", "Si", "Si", "Sc", "Sc", "Sc", "Sc", "Sb", "Sb", "Sb", "Sc", "Sc", "Sb", "Sc", "Sb", "Sc", "Sc", "Sb", "Sc", "Sb", "Sb", "Sb", "Sc", "Sc", "Sc", "Sc", "Sc", "Sc", "Sb", "Sb", "Sb", "Sc", "Sc", "Sc", "Sc", "Sc", "Sc", "Sb", "Sb", "Sb", "Sc", "Sc", "Sc", "Sc", "Sc", "Sc"], "cartesian_positions_angstrom": [[-2.192, -1.11, -16.966], [-3.513, 1.521, -16.964], [-3.47, -7.515, -16.922], [-9.679, -4.693, -16.962], [-6.044, -2.825, -16.855], [-7.452, -0.178, -16.746], [-6.371, 2.737, -16.233], [-6.599, -6.4, -16.206], [-2.751, -4.583, -16.095], [-7.677, 5.018, -15.511], [-3.966, -2.441, -15.044], [-7.812, -4.166, -15.017], [-5.032, -9.053, -14.893], [-4.945, -0.021, -14.835], [-5.428, -4.363, -14.645], [-3.967, 2.603, -14.52], [-9.166, -1.733, -14.476], [-4.257, -6.414, -14.238], [-1.637, -1.564, -13.85], [-9.576, -6.092, -13.732], [-8.943, 1.108, -13.739], [-6.637, 1.956, -13.644], [-7.114, -0.371, -13.311], [-2.902, 0.882, -13.044], [-3.803, -4.005, -12.566], [-7.334, -4.14, -12.403], [-3.959, -6.909, -11.842], [-9.674, -2.846, -11.713], [-7.77, -6.782, -11.639], [-5.957, -8.279, -11.579], [-3.667, -1.147, -11.681], [-7.676, 4.295, -11.579], [-5.898, 2.774, -11.503], [-1.715, -2.729, -11.44], [-5.617, -2.474, -11.319], [-7.707, -1.413, -11.361], [-3.872, -5.556, -9.74], [-7.714, -5.452, -9.657], [-5.723, -4.096, -9.612], [-9.626, -4.045, -9.662], [-5.756, 1.334, -9.644], [-1.959, -4.143, -9.594], [-3.877, -10.818, -9.592], [-3.802, -0.0, -9.613], [-5.787, -9.464, -9.558], [-7.695, -0.002, -9.523], [-3.831, -6.8, -7.72], [-7.698, -6.77, -7.694], [-5.764, -2.754, -7.67], [-5.766, 2.725, -7.727], [-9.608, -2.722, -7.708], [-7.7, 4.079, -7.716], [-1.94, -2.728, -7.696], [-3.858, -1.374, -7.701], [-5.774, -8.118, -7.663], [-7.683, -1.38, -7.64], [-5.767, -4.095, -5.751], [-5.761, 1.374, -5.784], [-1.919, -4.082, -5.767], [-5.771, -9.517, -5.768], [-9.629, -4.08, -5.776], [-3.848, -0.001, -5.778], [-7.704, -5.431, -5.764], [-0.007, -0.013, -5.778], [-3.837, -5.442, -5.783], [-7.68, 0.008, -5.75], [-3.846, -1.36, -3.846], [-7.693, -6.8, -3.846], [-7.693, 4.08, -3.846], [-3.846, -6.8, -3.846], [-7.693, -1.36, -3.846], [-5.77, -8.159, -3.846], [-5.77, -2.72, -3.846], [-9.616, -2.72, -3.846], [-1.923, -2.72, -3.846], [-5.77, 2.72, -3.846], [-5.77, -9.519, -1.923], [-5.77, -4.08, -1.923], [-9.616, -4.08, -1.923], [-1.923, -4.08, -1.923], [-5.77, 1.36, -1.923], [-3.846, -5.44, -1.923], [-3.846, 0.0, -1.923], [-7.693, 0.0, -1.923], [0.0, 0.0, -1.923], [-7.693, -5.44, -1.923], [-3.846, -6.8, 0.0], [-3.846, -1.36, 0.0], [-7.693, -1.36, 0.0], [-7.693, 4.08, 0.0], [-7.693, -6.8, 0.0], [-1.923, -2.72, 0.0], [-5.77, -8.159, 0.0], [-5.77, 2.72, 0.0], [-9.616, -2.72, 0.0], [-5.77, -2.72, 0.0], [-1.923, -4.08, 1.923], [-5.77, -9.519, 1.923], [-5.77, 1.36, 1.923], [-9.616, -4.08, 1.923], [-5.77, -4.08, 1.923], [0.0, 0.0, 1.923], [-3.846, -5.44, 1.923], [-7.693, -5.44, 1.923], [-7.693, 0.0, 1.923], [-3.846, 0.0, 1.923], [-7.693, 4.08, 3.846], [-3.846, -6.8, 3.846], [-7.693, -6.8, 3.846], [-7.693, -1.36, 3.846], [-3.846, -1.36, 3.846], [-9.616, -2.72, 3.846], [-1.923, -2.72, 3.846], [-5.77, -2.72, 3.846], [-5.77, 2.72, 3.846], [-5.77, -8.159, 3.846], [-9.604, -4.066, 5.766], [-1.936, -4.092, 5.767], [-5.775, -4.057, 5.799], [-5.782, 1.317, 5.724], [-5.763, -9.506, 5.792], [-7.71, -0.023, 5.793], [0.005, 0.02, 5.748], [-3.839, -0.003, 5.764], [-7.684, -5.436, 5.764], [-3.865, -5.438, 5.792], [-5.77, 2.71, 7.588], [-3.864, -1.388, 7.668], [-7.7, 4.04, 7.616], [-7.684, -6.852, 7.643], [-9.645, -2.69, 7.676], [-1.938, -2.734, 7.692], [-5.737, -8.166, 7.741], [-3.854, -6.751, 7.756], [-7.7, -1.334, 7.771], [-5.801, -2.736, 7.777], [-5.744, 1.358, 9.491], [-3.776, 0.043, 9.526], [-0.019, -0.041, 9.501], [-9.649, -4.07, 9.56], [-7.767, -5.479, 9.513], [-1.934, -4.063, 9.638], [-5.82, -4.163, 9.683], [-5.69, -9.436, 9.734], [-7.679, 0.014, 9.752], [-3.836, -5.475, 9.773], [-8.937, -1.992, 11.259], [-5.86, 2.752, 11.35], [-7.756, 4.109, 11.495], [-3.564, -1.053, 11.576], [-1.938, -2.741, 11.59], [-7.9, -6.506, 11.621], [-6.529, -3.269, 11.763], [-3.526, -9.471, 11.883], [-3.725, -6.564, 11.897], [-3.294, 1.798, 12.067], [-6.223, -0.529, 12.275], [-8.363, -4.434, 12.836], [-4.662, -2.64, 13.096], [-5.875, -5.787, 13.382], [-1.805, -0.726, 13.65], [-2.637, -4.347, 13.743], [-6.11, 3.522, 13.839], [-8.573, -1.142, 14.04], [-5.028, -8.639, 14.156], [-4.883, 0.845, 14.326], [-7.637, -3.495, 15.434], [-4.102, -1.654, 15.712], [-8.542, 2.817, 15.811], [-11.288, -5.102, 15.874], [-4.704, -4.639, 15.965], [-3.098, -7.219, 15.998], [-7.071, 0.145, 16.085], [-8.455, -6.326, 16.101], [-3.177, 1.932, 16.193], [-4.855, 0.363, 18.102], [-8.691, -1.336, 18.096], [-4.761, -8.658, 18.084], [-6.342, 3.142, 18.084], [-2.524, -4.096, 17.987], [-6.334, -5.965, 18.116], [-5.839, -2.563, 17.972], [-9.43, -4.231, 18.014], [-1.915, -0.71, 17.925], [-8.548, 2.725, 20.089], [-4.67, -4.522, 20.1], [-8.498, -6.341, 20.134], [-3.793, -1.657, 20.073], [-7.592, -3.435, 20.16], [-3.737, -10.721, 20.054], [-7.025, 0.026, 20.188], [-3.144, -7.226, 20.155], [-3.151, 1.791, 20.14], [-4.774, 0.317, 22.197], [-8.694, -1.49, 22.236], [-4.742, -8.731, 22.196], [-6.29, 3.094, 22.125], [-2.553, -4.168, 22.184], [-6.262, -5.917, 22.166], [-5.725, -2.511, 22.305], [-9.56, -4.34, 22.256], [-1.877, -0.682, 22.205]]}}], "notes_on_the_results": {"notes": ["in all of its cells the two crystals have mixed, so the interface isn't abrupt: the barrier there is that of the mixed layer found, and not of the contact's own crystal and face, and the interface energy includes the heat of that reaction, as far as this thin cell and short search let it go", "the search could add or remove atoms at the chemical potentials given, as if from a reservoir, and the interface energy includes what that gained; had the two crystals been their only source, with pure elements left over, the same cells would give 0.79 J/m², or less if those elements reacted in turn"]}, "run_times": ["structure search with the learned potential PET-MAD, 2 runs (202 to 214 atoms): 1,054 to 1,104 s each on 16 vCPUs (AMD EPYC).", "r²SCAN relaxation in our DFT code, 2 runs (202 to 214 atoms): 138 to 277 s each on 16 vCPUs (AMD EPYC).", "r²SCAN single point in our DFT code (214 atoms): 267 s on 60 vCPUs (AMD EPYC).", "r²SCAN single point in our DFT code (202 atoms): 202 s on 16 vCPUs (AMD EPYC)."]}